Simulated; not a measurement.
{"material": "amorphous BGaO₃ on monolayer MoS₂", "family": "amorphous insulators on monolayer channels", "design": {"channel": "MoS2", "host": "Ga", "guest": "B", "share": 0.5, "nitrogen": 0}, "what": "one periodic stack of amorphous BGaO₃ and monolayer MoS₂, with two interfaces", "formula": "Ga28Mo12B28H8O88S24", "method": "A stack is periodic, with one perfect trigonal prismatic sheet of 12 formula units between the two faces of a film of the insulator. The film was melted and quenched alone by the learned potential PET-MAD, with every mass set to 25 u, and four hydrogens on each face, which extra anions balance (two H₂O in an oxide). Restraints kept it within 21 Å, the anions apart, and each hydrogen on an anion near its face. That potential, with D3's dispersion, laid the sheet on the film and set the stack's height. Then r²SCAN+rVV10 relaxed its atoms for up to about eight steps at Γ, and r²SCAN at one other k-point lined up the sheet and the film's middle by the potentials at their atoms. The insulator's edges are medians over 6 cells of the glass alone, which PET-MAD quenched and r²SCAN relaxed. They are from PBE0 with 1/ε∞ of exact exchange, in one snapshot of PET-MAD's zero-point and 300 K vibrations. The sheet is cut from the 2H crystal, as r²SCAN+rVV10 relaxes that. Its edges are the free sheet's in HSE06, each moved as spin–orbit coupling moves r²SCAN's. The code is our DFT code, but for the crystal, the spin–orbit shifts and the glass's ε∞, which are VASP's.", "check_against_measurements": {"summary": "This method failed its check, against 20 barriers for holes by photoemission on MoS₂ and WS₂ of one or more layers. A change of insulator was 1.31 eV off (root mean square), where 0.5 was allowed and predicting no change gives 1.28. The values were 1.0 eV off, and the worst, one each of TiO₂ and ZnO, 2.5 eV. Three changes of channel on silica were 0.95 eV off, against 0.57. Six conduction edges by internal photoemission were from 0.4 eV too low to 1.4 eV too high. These figures are from before hydrogen was tethered to the anions in the melt. The channel's gap, which the barrier for electrons subtracts, is unchecked, as are the density, the permittivity and the bonds.", "properties": {}}, "caveats": ["The barriers rest on the dipoles of the film's faces, which the potential and the assumed amount of hydrogen set, and the standard errors leave that out. The potential feels no long-range field, and nothing keeps a film unpolarised. So a stack's barriers are for the film's middle, between faces whose own can differ by 2 eV. An insulator that is grown on a sheet may meet it quite differently, and its screening of the sheet's gap isn't included.", "A stack has a gap if r²SCAN gives it over 0.3 eV at its one k-point. The others are averaged in, and the mean is unsound if they are the majority.", "By our own rule, a cell is partly crystallised if its cations' strongest Bragg peak is over half a perfect crystal's. Glassy ones have 0.15 to 0.4 of it, and some lie between.", "The hybrid's gaps of these glasses can miss those of real films by about 2 eV either way. Silica's is 9.9 eV against a measured 8.9 (Afanas'ev and Stesmans, 2000).", "The quick quench leaves defects in some films, such as molecules of water, or silicon with under four anions."], "this_stack": {"electron_barrier_ev": 1.072, "hole_barrier_ev": 3.783, "r2scan_gap_at_one_k_point_ev": 2.14}, "mean_of_all_stacks": {"electron_barrier_ev": 1.226, "hole_barrier_ev": 3.627, "percent_with_a_gap": 100.0}, "partly_crystallised": false, "strongest_bragg_peak_of_the_cations": 0.181, "closest_pair_across_without_hydrogen": {"atoms": "S–O", "angstrom": 3.15}, "hydrogens_on_no_anion": 0, "oxygens_with_two_or_more_hydrogens": 0, "quench_ps": 15.0, "structure_from_learned_potential": {"lattice_angstrom": [[11.0, 0.0, 0.0], [-5.5, 9.526, 0.0], [0.0, 0.0, 26.151]], "sites_fractional": [["Mo", 0.1576, 0.6569, 0.0598], ["S", 0.8254, 0.3236, 0.0004], ["S", 0.8255, 0.3241, 0.1196], ["Mo", 0.3243, 0.9903, 0.0597], ["S", 0.9908, 0.6561, 0.0003], ["S", 0.9913, 0.6575, 0.1192], ["Mo", 0.1575, 0.156, 0.0595], ["S", 0.8251, 0.8242, 0.0], ["S", 0.8245, 0.8228, 0.119], ["Mo", 0.3245, 0.4895, 0.0592], ["S", 0.9906, 0.1566, 0.0005], ["S", 0.9913, 0.1567, 0.1193], ["Mo", 0.4918, 0.8236, 0.0595], ["S", 0.1566, 0.489, 0.0005], ["S", 0.1586, 0.4907, 0.1191], ["Mo", 0.4921, 0.3235, 0.0598], ["S", 0.1577, 0.9899, 0.9999], ["S", 0.1565, 0.9892, 0.1188], ["Mo", 0.6586, 0.6563, 0.0592], ["S", 0.3251, 0.3227, 0.0001], ["S", 0.3249, 0.3235, 0.1188], ["Mo", 0.8248, 0.9898, 0.06], ["S", 0.4912, 0.6566, 0.9998], ["S", 0.4916, 0.6562, 0.118], ["Mo", 0.6593, 0.1572, 0.06], ["S", 0.3245, 0.8239, 0.0003], ["S", 0.3251, 0.8241, 0.1191], ["Mo", 0.8251, 0.4897, 0.0599], ["S", 0.4923, 0.1575, 0.0007], ["S", 0.4916, 0.157, 0.1192], ["Mo", 0.9909, 0.823, 0.0594], ["S", 0.6588, 0.4893, 0.0002], ["S", 0.6585, 0.4905, 0.119], ["Mo", 0.9908, 0.323, 0.06], ["S", 0.6598, 0.9907, 0.0007], ["S", 0.6578, 0.9896, 0.1195], ["O", 0.4821, 0.0366, 0.663], ["O", 0.8632, 0.3813, 0.4811], ["O", 0.0793, 0.9017, 0.6092], ["Ga", 0.0013, 0.9958, 0.5811], ["O", 0.5158, 0.6517, 0.5564], ["O", 0.3669, 0.4077, 0.4834], ["O", 0.1197, 0.1998, 0.3521], ["O", 0.2817, 0.1856, 0.4086], ["O", 0.149, 0.1373, 0.7273], ["O", 0.9259, 0.5395, 0.7287], ["B", 0.1465, 0.6793, 0.5973], ["O", 0.7153, 0.5209, 0.6537], ["B", 0.9808, 0.5162, 0.3222], ["B", 0.1861, 0.0594, 0.4996], ["O", 0.1776, 0.8962, 0.3593], ["Ga", 0.1932, 0.6653, 0.7054], ["B", 0.5738, 0.6078, 0.7625], ["O", 0.4785, 0.4837, 0.6638], ["B", 0.426, 0.001, 0.8691], ["O", 0.6474, 0.5637, 0.7301], ["O", 0.3077, 0.8786, 0.4649], ["O", 0.6081, 0.8801, 0.6195], ["O", 0.4914, 0.72, 0.2271], ["Ga", 0.1916, 0.17, 0.8002], ["O", 0.5307, 0.6951, 0.7463], ["O", 0.8259, 0.8947, 0.5507], ["O", 0.7169, 0.6071, 0.5706], ["O", 0.524, 0.0008, 0.9011], ["O", 0.1404, 0.3913, 0.5427], ["O", 0.7331, 0.9248, 0.395], ["B", 0.7558, 0.3789, 0.2762], ["Ga", 0.449, 0.2785, 0.4452], ["B", 0.5279, 0.0973, 0.3916], ["Ga", 0.7759, 0.8382, 0.3399], ["O", 0.6298, 0.6474, 0.4626], ["O", 0.543, 0.3897, 0.383], ["Ga", 0.6582, 0.1455, 0.7004], ["O", 0.5172, 0.1447, 0.4399], ["O", 0.6688, 0.9891, 0.7251], ["O", 0.5115, 0.9699, 0.3831], ["B", 0.0593, 0.3809, 0.7343], ["O", 0.167, 0.0855, 0.2868], ["O", 0.486, 0.5735, 0.2942], ["O", 0.1239, 0.9731, 0.7995], ["B", 0.1236, 0.4616, 0.585], ["O", 0.8628, 0.159, 0.3638], ["Ga", 0.3038, 0.5089, 0.4417], ["Ga", 0.542, 0.8441, 0.4165], ["Ga", 0.7385, 0.4539, 0.7197], ["Ga", 0.9757, 0.2985, 0.4907], ["B", 0.4131, 0.4468, 0.8258], ["B", 0.0671, 0.8248, 0.6506], ["O", 0.6794, 0.8127, 0.283], ["O", 0.9132, 0.4347, 0.3702], ["O", 0.1015, 0.3842, 0.4362], ["B", 0.387, 0.9334, 0.6948], ["O", 0.337, 0.4822, 0.8589], ["O", 0.866, 0.1679, 0.5419], ["O", 0.8418, 0.9329, 0.7484], ["O", 0.1428, 0.8553, 0.2721], ["O", 0.676, 0.7196, 0.661], ["Ga", 0.1566, 0.8643, 0.4256], ["O", 0.5905, 0.3813, 0.4931], ["O", 0.8977, 0.4546, 0.2782], ["Ga", 0.6798, 0.7588, 0.5923], ["O", 0.5454, 0.5529, 0.8113], ["O", 0.096, 0.9473, 0.4727], ["O", 0.0331, 0.3586, 0.7859], ["Ga", 0.906, 0.5191, 0.429], ["B", 0.3969, 0.4041, 0.6258], ["O", 0.4374, 0.6592, 0.3997], ["B", 0.1181, 0.7999, 0.3209], ["B", 0.7184, 0.6434, 0.4279], ["O", 0.173, 0.4983, 0.7157], ["Ga", 0.2648, 0.3168, 0.543], ["O", 0.6496, 0.2752, 0.7365], ["O", 0.0075, 0.4006, 0.6125], ["O", 0.3671, 0.9026, 0.8317], ["O", 0.8759, 0.1083, 0.4517], ["Ga", 0.4353, 0.0305, 0.502], ["B", 0.969, 0.2188, 0.8019], ["O", 0.5001, 0.7296, 0.8719], ["O", 0.4369, 0.3861, 0.5776], ["B", 0.0767, 0.0702, 0.3255], ["B", 0.984, 0.6309, 0.7678], ["B", 0.5925, 0.3285, 0.3487], ["B", 0.736, 0.5153, 0.6004], ["B", 0.2017, 0.9956, 0.2627], ["Ga", 0.7059, 0.3273, 0.5239], ["O", 0.1314, 0.7073, 0.7671], ["O", 0.383, 0.098, 0.8749], ["O", 0.1248, 0.7274, 0.6454], ["O", 0.6944, 0.2782, 0.2394], ["B", 0.5533, 0.7, 0.2698], ["B", 0.1841, 0.6865, 0.8846], ["Ga", 0.0168, 0.3309, 0.3709], ["O", 0.0803, 0.6692, 0.4398], ["O", 0.3025, 0.0529, 0.2254], ["O", 0.3122, 0.4078, 0.3804], ["Ga", 0.5624, 0.02, 0.6005], ["O", 0.0115, 0.8214, 0.6964], ["O", 0.8187, 0.6148, 0.44], ["O", 0.9609, 0.9519, 0.3377], ["Ga", 0.7763, 0.9963, 0.507], ["O", 0.406, 0.8902, 0.5592], ["B", 0.8262, 0.0679, 0.4018], ["Ga", 0.2376, 0.8974, 0.7896], ["O", 0.5951, 0.1393, 0.5417], ["Ga", 0.1871, 0.7067, 0.4963], ["O", 0.0412, 0.6607, 0.3302], ["Ga", 0.5641, 0.5275, 0.5189], ["O", 0.2177, 0.6033, 0.5972], ["O", 0.3809, 0.8024, 0.6939], ["O", 0.6988, 0.6694, 0.3757], ["O", 0.1013, 0.4715, 0.321], ["O", 0.0407, 0.1696, 0.8278], ["B", 0.6256, 0.5759, 0.6743], ["O", 0.7268, 0.1663, 0.6354], ["O", 0.3043, 0.6349, 0.492], ["O", 0.3635, 0.3168, 0.8074], ["O", 0.0988, 0.7271, 0.8805], ["O", 0.1271, 0.1243, 0.5319], ["O", 0.5594, 0.1906, 0.3516], ["O", 0.9783, 0.1036, 0.629], ["Ga", 0.1156, 0.2246, 0.6755], ["B", 0.2439, 0.2624, 0.3807], ["O", 0.5909, 0.8939, 0.4869], ["O", 0.9076, 0.6511, 0.8038], ["O", 0.3094, 0.9625, 0.7257], ["Ga", 0.896, 0.2125, 0.612], ["O", 0.329, 0.1254, 0.5052], ["O", 0.2509, 0.3282, 0.6289], ["O", 0.8309, 0.1302, 0.7869], ["O", 0.7678, 0.4211, 0.5838], ["O", 0.2617, 0.6309, 0.8924], ["Ga", 0.5014, 0.544, 0.3606], ["Ga", 0.574, 0.8103, 0.6894], ["O", 0.9872, 0.2685, 0.7015], ["Ga", 0.4501, 0.7608, 0.5331], ["B", 0.7873, 0.0174, 0.7553], ["O", 0.6754, 0.4085, 0.3098], ["B", 0.3708, 0.6143, 0.8729], ["Ga", 0.0115, 0.9482, 0.7404], ["O", 0.0943, 0.6987, 0.5544], ["H", 0.3275, 0.1488, 0.219], ["H", 0.4036, 0.6366, 0.2201], ["H", 0.1272, 0.4533, 0.2879], ["H", 0.5956, 0.2163, 0.2449], ["H", 0.4306, 0.1633, 0.9023], ["H", 0.5399, 0.9241, 0.8926], ["H", 0.5642, 0.7073, 0.8542], ["H", 0.9599, 0.692, 0.8353]]}, "structure_after_r2scan": {"lattice_angstrom": [[11.0, 0.0, 0.0], [-5.5, 9.526, 0.0], [0.0, 0.0, 26.151]], "sites_fractional": [["Mo", 0.1361, 0.6026, 0.0548], ["S", 0.8022, 0.2682, 0.9949], ["S", 0.8026, 0.2688, 0.1145], ["Mo", 0.3022, 0.9363, 0.0552], ["S", 0.9696, 0.602, 0.9949], ["S", 0.969, 0.6021, 0.1144], ["Mo", 0.1353, 0.1017, 0.055], ["S", 0.8021, 0.7689, 0.995], ["S", 0.8025, 0.7684, 0.1145], ["Mo", 0.3021, 0.4352, 0.055], ["S", 0.9689, 0.1019, 0.9953], ["S", 0.9688, 0.1023, 0.1147], ["Mo", 0.4693, 0.7689, 0.0551], ["S", 0.136, 0.4355, 0.9953], ["S", 0.1354, 0.4357, 0.1146], ["Mo", 0.4694, 0.2692, 0.0553], ["S", 0.136, 0.9361, 0.995], ["S", 0.1342, 0.9342, 0.1145], ["Mo", 0.6358, 0.602, 0.0548], ["S", 0.3024, 0.2686, 0.9955], ["S", 0.3021, 0.2683, 0.1149], ["Mo", 0.8023, 0.9353, 0.0551], ["S", 0.4684, 0.6015, 0.9953], ["S", 0.4691, 0.6016, 0.1144], ["Mo", 0.636, 0.1021, 0.0548], ["S", 0.3033, 0.7707, 0.9956], ["S", 0.3025, 0.7693, 0.1148], ["Mo", 0.8026, 0.4351, 0.0547], ["S", 0.469, 0.1031, 0.9956], ["S", 0.47, 0.1024, 0.1147], ["Mo", 0.969, 0.7687, 0.0545], ["S", 0.6355, 0.4351, 0.9951], ["S", 0.6368, 0.4361, 0.1146], ["Mo", 0.9688, 0.2688, 0.0548], ["S", 0.6359, 0.9348, 0.9955], ["S", 0.6358, 0.9355, 0.1149], ["O", 0.4852, 0.0486, 0.6655], ["O", 0.8675, 0.3942, 0.4834], ["O", 0.0857, 0.9146, 0.6107], ["Ga", 0.0064, 0.0077, 0.5827], ["O", 0.5214, 0.6646, 0.5587], ["O", 0.3722, 0.4212, 0.4857], ["O", 0.1239, 0.2089, 0.3545], ["O", 0.2856, 0.1972, 0.412], ["O", 0.1541, 0.149, 0.7281], ["O", 0.9271, 0.5484, 0.73], ["B", 0.1535, 0.692, 0.599], ["O", 0.7161, 0.531, 0.6563], ["B", 0.9833, 0.5317, 0.3249], ["B", 0.1917, 0.0713, 0.5022], ["O", 0.1831, 0.9114, 0.3621], ["Ga", 0.1993, 0.6781, 0.707], ["B", 0.576, 0.6191, 0.7655], ["O", 0.4804, 0.4961, 0.6663], ["B", 0.459, 0.0186, 0.8596], ["O", 0.6487, 0.574, 0.7329], ["O", 0.313, 0.8913, 0.4667], ["O", 0.6115, 0.8916, 0.6217], ["O", 0.4976, 0.7183, 0.2265], ["Ga", 0.1984, 0.1796, 0.801], ["O", 0.5329, 0.706, 0.749], ["O", 0.8304, 0.9077, 0.5531], ["O", 0.7228, 0.6202, 0.5733], ["O", 0.5637, 0.0283, 0.89], ["O", 0.1446, 0.4037, 0.5442], ["O", 0.7423, 0.9381, 0.3985], ["B", 0.7597, 0.4053, 0.2763], ["Ga", 0.4539, 0.2906, 0.4478], ["B", 0.5395, 0.1134, 0.3945], ["Ga", 0.7793, 0.8513, 0.342], ["O", 0.6339, 0.6598, 0.4649], ["O", 0.5478, 0.4021, 0.3862], ["Ga", 0.6617, 0.156, 0.703], ["O", 0.524, 0.1584, 0.4428], ["O", 0.673, 0.9996, 0.7273], ["O", 0.524, 0.9864, 0.3863], ["B", 0.0626, 0.3925, 0.7351], ["O", 0.1754, 0.0989, 0.2887], ["O", 0.4906, 0.5766, 0.2956], ["O", 0.1291, 0.9833, 0.8001], ["B", 0.1287, 0.4743, 0.5866], ["O", 0.8688, 0.1728, 0.3669], ["Ga", 0.3094, 0.5217, 0.4432], ["Ga", 0.5493, 0.8565, 0.4187], ["Ga", 0.7394, 0.4638, 0.7223], ["Ga", 0.9802, 0.3116, 0.4926], ["B", 0.4152, 0.4549, 0.8276], ["B", 0.0727, 0.8367, 0.6519], ["O", 0.6707, 0.8231, 0.2886], ["O", 0.9157, 0.448, 0.3729], ["O", 0.1063, 0.3989, 0.4381], ["B", 0.3895, 0.9439, 0.697], ["O", 0.334, 0.4852, 0.8598], ["O", 0.8696, 0.1818, 0.5444], ["O", 0.8475, 0.9447, 0.7495], ["O", 0.1505, 0.8683, 0.2745], ["O", 0.679, 0.731, 0.6636], ["Ga", 0.16, 0.8758, 0.428], ["O", 0.5957, 0.3945, 0.4957], ["O", 0.9012, 0.4721, 0.2807], ["Ga", 0.6847, 0.7716, 0.5949], ["O", 0.5476, 0.5642, 0.8142], ["O", 0.1007, 0.9583, 0.476], ["O", 0.0384, 0.3704, 0.7867], ["Ga", 0.9102, 0.5334, 0.4317], ["B", 0.4007, 0.4171, 0.6277], ["O", 0.4444, 0.6721, 0.4014], ["B", 0.1235, 0.815, 0.3236], ["B", 0.7243, 0.6579, 0.4303], ["O", 0.1761, 0.5094, 0.7158], ["Ga", 0.2697, 0.3301, 0.5451], ["O", 0.6512, 0.285, 0.7388], ["O", 0.0121, 0.414, 0.6139], ["O", 0.388, 0.9099, 0.8264], ["O", 0.884, 0.1224, 0.4547], ["Ga", 0.4404, 0.0424, 0.5042], ["B", 0.9751, 0.2305, 0.8028], ["O", 0.49, 0.7322, 0.8762], ["O", 0.442, 0.3993, 0.5798], ["B", 0.0824, 0.0818, 0.3267], ["B", 0.9871, 0.6413, 0.7686], ["B", 0.6008, 0.3441, 0.3516], ["B", 0.7389, 0.5265, 0.6031], ["B", 0.2028, 0.0065, 0.2623], ["Ga", 0.7103, 0.3392, 0.5264], ["O", 0.1339, 0.7162, 0.7681], ["O", 0.4175, 0.118, 0.8615], ["O", 0.132, 0.7409, 0.647], ["O", 0.6988, 0.3238, 0.2344], ["B", 0.5541, 0.7047, 0.2716], ["B", 0.1969, 0.7148, 0.8771], ["Ga", 0.0199, 0.3465, 0.3731], ["O", 0.0864, 0.6809, 0.4417], ["O", 0.2884, 0.0581, 0.2205], ["O", 0.3162, 0.4188, 0.3826], ["Ga", 0.5664, 0.0322, 0.6031], ["O", 0.0132, 0.8313, 0.6972], ["O", 0.8276, 0.6336, 0.443], ["O", 0.9638, 0.9628, 0.3361], ["Ga", 0.7814, 0.0103, 0.5096], ["O", 0.4101, 0.9019, 0.5616], ["B", 0.8339, 0.0817, 0.4048], ["Ga", 0.242, 0.905, 0.7936], ["O", 0.5984, 0.1518, 0.5446], ["Ga", 0.1935, 0.7189, 0.4979], ["O", 0.0426, 0.676, 0.3337], ["Ga", 0.5692, 0.5405, 0.5212], ["O", 0.2243, 0.6154, 0.5992], ["O", 0.3864, 0.8136, 0.6955], ["O", 0.7043, 0.682, 0.3781], ["O", 0.1041, 0.4868, 0.3231], ["O", 0.0478, 0.181, 0.8277], ["B", 0.6274, 0.5872, 0.6769], ["O", 0.7311, 0.1767, 0.6382], ["O", 0.3116, 0.6482, 0.4935], ["O", 0.3702, 0.3268, 0.8081], ["O", 0.1318, 0.7789, 0.8714], ["O", 0.1333, 0.1374, 0.5342], ["O", 0.5747, 0.2086, 0.355], ["O", 0.984, 0.1162, 0.6304], ["Ga", 0.12, 0.2369, 0.677], ["B", 0.2474, 0.2729, 0.3832], ["O", 0.5964, 0.9073, 0.4895], ["O", 0.9101, 0.6626, 0.8043], ["O", 0.308, 0.9677, 0.7275], ["Ga", 0.9009, 0.2258, 0.6146], ["O", 0.3346, 0.1375, 0.5077], ["O", 0.2544, 0.3418, 0.6301], ["O", 0.8362, 0.1422, 0.7883], ["O", 0.7699, 0.4314, 0.5867], ["O", 0.2441, 0.6299, 0.883], ["Ga", 0.5069, 0.5547, 0.3625], ["Ga", 0.5769, 0.8213, 0.6919], ["O", 0.9898, 0.2796, 0.7024], ["Ga", 0.4554, 0.7734, 0.5354], ["B", 0.7928, 0.0288, 0.757], ["O", 0.679, 0.4264, 0.3125], ["B", 0.3617, 0.6165, 0.8724], ["Ga", 0.0173, 0.9598, 0.7414], ["O", 0.0999, 0.7094, 0.556], ["H", 0.3105, 0.1528, 0.2131], ["H", 0.4183, 0.6299, 0.2169], ["H", 0.1284, 0.4695, 0.2895], ["H", 0.5981, 0.2748, 0.2358], ["H", 0.4701, 0.1928, 0.8854], ["H", 0.5711, 0.9446, 0.8867], ["H", 0.5594, 0.7117, 0.8621], ["H", 0.9638, 0.7114, 0.8347]]}, "definitions": "The barrier for holes is the channel's valence edge less the insulator's, and that for electrons is the insulator's conduction edge less the channel's. By our own rule, the glass's valence edge passes over one filled level for every 20 anions, which in oxides usually puts it 0.2 to 0.7 eV under the highest, and with nitrogen can put it further. Its conduction edge passes over up to as many empty levels that are spread over fewer than ten atoms.", "run_times": ["r²SCAN and HSE06 on the channel in our DFT code, 2 runs (3 to 12 atoms): 8 to 30 s each on 16 vCPUs (AMD EPYC, Intel Xeon).", "melt, quench and vibrations of the glass with PET-MAD, 6 runs (125 atoms): 2,624 to 2,868 s each on 4 vCPUs (AMD EPYC).", "r²SCAN relaxation of the glass in our DFT code, 6 runs (125 atoms): 252 to 735 s each on 16 vCPUs (AMD EPYC).", "levels of the glass in our DFT code, once with HSE06 and twice with dielectric-dependent PBE0, 6 runs (125 atoms): 274 to 539 s each on 16 vCPUs (AMD EPYC, Intel Xeon).", "melt and quench of the film with PET-MAD, 16 runs (152 atoms): 1,190 to 2,886 s each on 4 vCPUs (AMD EPYC, Intel Xeon).", "relaxation of the sheet on the film with PET-MAD and D3, 16 runs (188 atoms): 301 to 707 s each on 4 vCPUs (AMD EPYC, Intel Xeon).", "r²SCAN+rVV10 relaxation of the stack in our DFT code, 16 runs (188 atoms): 65 to 284 s each on 16 vCPUs (AMD EPYC, Intel Xeon)."]}